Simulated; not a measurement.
{"formula": "Li2MnI5", "space_group": "Cm", "property": "band gap", "method": {"name": "HSE06, without phonons or spin–orbit coupling", "program": "dft", "known_error": "We have no test on such magnets, and in our tests on 44 magnetic insulators of 3d metals HSE06 missed the measured gap by 0.7 eV on average."}, "notes": ["Whether the gap is direct is judged in the zone of the magnetic cell, which is twice as large as the crystal's primitive cell and folds its bands.", "Spin–orbit coupling, which is left out, may narrow this gap.", "In our tests on 207 iodides, it took 0.2 eV off the gap in the median, and up to 0.5.", "HSE06 can hold up moments and open a false gap in a compound that is really a metal, as many with one d electron or a mixed valence are.", "HSE06 with spin–orbit coupling isn't set up here for magnets.", "The remaining notes are on the crystal's structure and ground state.", "r²SCAN+U+rVV10 can choose the wrong magnetic order, or give one to a crystal that really has none."], "caution": "The crystal's structure or ground state is in some doubt; see the notes after the results.", "structure": {"cell": {"a": 11.365, "b": 9.051, "c": 6.687, "beta": 127.42}, "sites": [["Li", "4b", 0, 0.2087, 0], ["Mn", "2a", 0.1983, 0, 0.8025], ["I", "2a", 0.1909, 0, 0.374], ["I", "2a", 0.4976, 0, 0.1609], ["I", "2a", 0.906, 0, 0.5978], ["I", "4b", 0.2027, 0.2956, 0.8733]], "relaxed_in": "r²SCAN+U+rVV10 (U = 1.7 eV on Mn)", "starting_structure": "a calculated one from the Alexandria database"}, "values": {"band_gap_eV": 0.58, "gap_type": "indirect", "least_direct_gap_eV": 0.65, "band_gap_with_spin_orbit_eV": null, "sizes_of_the_largest_moments_within_atomic_spheres_μB": {"Mn": 4.23}}, "ground_state": {"method": "r²SCAN+U+rVV10", "program": "dft", "energy_above_hull_meV_per_atom": 100, "band_gap_eV": 0.13, "band_gap_with_spin_orbit_eV": 0.0, "magnetic_order": "antiferromagnetic", "kind_of_order_is_decided_in_this_method": false}, "notes_on_the_results": {"notes": ["The remaining notes are on the crystal's structure and ground state.", "The magnetic order is undecided, since the lowest states are too close to rank with confidence."]}, "run_times": {"this_property": ["HSE06 single point with band energies, 3 runs (16 atoms, 18 k-points, spin-polarised): from 95 s (bands at 7 k-points) to 1.9 min (bands at 9 k-points) on 32 vCPUs (Intel Xeon), summing to 5.1 min.", "PBEsol+U single point, 2 runs (16 atoms, 6 k-points, spin-polarised): 11 to 16 s each on 4 vCPUs (Intel Xeon).", "PBEsol+U search for the lowest filling of the orbitals (16 atoms, 6 k-points, spin-polarised, light settings): 47 s on 4 vCPUs (Intel Xeon).", "Together these used 2.8 vCPU-hours."]}}